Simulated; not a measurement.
{"title": "Selective deposition: a molecule's loss from a full layer of Hacac [acetylacetone (enol)] on bare Co(0001), by H₂ [hydrogen]", "notation": "A star marks what is bound to the surface. Where an atom or a bond is called the face's, it may be the layer's.", "scope": "Only a few sorts of loss were searched, and “the by-product” is whatever leaves the layer. The co-reactant has to react within the layer. Any that splits elsewhere on the metal and diffuses in is left out. No other isomer of what leaves was searched.", "series": [{"series": "Selective deposition: a molecule's loss from a layer of Hacac [acetylacetone (enol)] on each surface, by H₂ [hydrogen]", "what_changes": "the surface"}, {"series": "Selective deposition: a molecule's loss from a layer of each inhibitor on bare Co(0001), by H₂ [hydrogen]", "what_changes": "the inhibitor"}, {"series": "Selective deposition: a molecule's loss from a layer of Hacac [acetylacetone (enol)] on bare Co(0001), by each co-reactant", "what_changes": "the co-reactant"}], "method": {"slab": "The slab was cut from the bulk crystal, with 4 atomic layers. The lowest 2 are held at the bulk's places. Its pattern was then repeated in a wider cell. It carries a layer of C₅H₇O₂ from Hacac, held by C–Co and O–Co bonds (Hacac → C₅H₇O₂* + ½ H₂), with 4 in the cell, or 2.7 per nm². Learned potentials proposed that packing, and it's full by our own criterion. For each sort of loss up to three molecules were tried, from the half that the potential finds better held (or the nearest pairs, for a disulfide), and the easiest is given. A weaker one may go sooner, and the last ones later. For this record DFT relaxed all but the 56 held atoms of the slab's 168 (Co₁₁₂C₂₀H₂₈O₈), in a periodic cell of 13.03 by 13.03 Å at 120° (1.47 nm²) that is 25 Å high.", "dft": "Plane-wave PAW DFT in our DFT code, with a cutoff of 540 eV (around which the plane waves fade out), a 2×2 mesh of k-points shifted from Γ by 0.5 and 0.5 of a step, Gaussian smearing of 0.2 eV and a dipole correction. Each gas is one molecule in a box, at the same cutoff. Structures were converged on r²SCAN+rVV10's own forces, to 0.03 eV/Å unless a doubt says otherwise, by our optimiser, in which a learned potential only chooses the next point. Each energy is then a single point with a search for lower electronic states, magnetic ones included. That search keeps the slab's magnetic order.", "search_for_poses": "The bound state is the lowest unreacted one that the searches for reactions met, so only places near the reacting sites were tried.", "search_for_reactions": "The sorts of reaction were chosen by rule, from the molecule's groups and the face's sites. Each was searched with the potential PET-MAD (PET-MAD-S 1.6, learned from r²SCAN without spin), with D3(BJ) added, from many docked starts at a few sites of each kind, by climbing from half-made bonds and by driving them. DFT followed the likeliest paths of the likeliest sorts, going by their tops and by how firmly their products are held. A product is its own path's, where one was joined, and a lower one may lie at another site. A saddle has a negative curvature in DFT, and was followed down on both sides. No barrier was searched for between the gas, the bound state and a path's own start. A lower path, or another reaction altogether, may exist.", "warnings": "The optimiser's points go through the program's interface for dynamics, which can warn of a trajectory's energy whenever the search jumps to an unrelated structure. A real change of electronic state at a given structure shows against its single point, and is then listed as a doubt.", "states": "All of these are r²SCAN+rVV10's, unless a key names another method. An atom's number is its place in the cell, and a bonded neighbour is any atom within about 1.3 times the sum of the covalent radii, which at a saddle can be a mere contact. An imaginary wavenumber is from DFT's curvature along a direction that the optimiser's model gave, so its size is a lower limit. Atoms' moments are Hirshfeld's. Where a molecule has no bound empty level, its LUMO is a state of its box. The dipole is the whole cell's, and is positive where its positive end is on top. Lists of vibrations hold the other atoms still, and so can give a smaller imaginary one. Positions are those of the molecule and the atoms that hold it, with the vacuum along +z."}, "known_errors": ["This method's transition states missed our check against measurements: r²SCAN+rVV10 put 18 of 19, mostly of small molecules on silicon and metals, lower against the gas than experiments do, and was off by 0.38 eV on average (76% of their mean size, or 3.7 decades in a rate at 250 °C), and rev-vdW-DF2 by 0.30 eV (59%). A second check judged r²SCAN+rVV10's mean errors by pass marks that we fixed beforehand. Its measurements are mostly of small molecules, and its desorptions mostly of weakly bound ones, near 200 K. The 55 free-energy barriers to desorption from metals were 22% off, mostly too high, which passes, but is no better than guessing one value for all (rev-vdW-DF2 was 30% off, mostly too low, and misses). Without Au and Ag r²SCAN+rVV10's error is 32%, which would miss. The 31 on bare oxides and graphite were 18% off, which passes (rev-vdW-DF2 was 29% off, and misses). The 20 prefactors of desorption were 1.5 decades off, mostly too high, which only just passes, but is no better than guessing one value for all. The 16 free-energy barriers to a first reaction on metals were 26% off, mostly too low, which misses (rev-vdW-DF2 was 26% off, mostly too low, and misses). The 14 free-energy barriers to a layer's decomposition on metals were 51% off, mostly too high, which misses, and is no better than guessing one value for all (rev-vdW-DF2 was 50% off, and misses). The worst was four times too high, in a perfect layer that left its fragments no free site, and 3 more layers gave no value. The 10 chances that a precursor reacts at a collision were 4.2 decades off, too high in 8, which misses, and is no better than guessing one value for all (rev-vdW-DF2 was 4.0 decades off, too high in 8, and misses). About half of those references are our estimates from the dose that saturates a face, whereas the calculation is for its best site. The 12 chances that H₂ or CH₄ reacts at a collision with a metal were 1.6 decades off, too high in 12, which passes (rev-vdW-DF2 was 1.0 decades off, too high in 10, and passes). The 43 full layers' densities were 27% off, which misses. On metals the outcome was right for 42 of 43 molecules that react on heating, and 18 of 27 that leave whole, which misses. Another 5 of its slowest cases hadn't ended. No rate was checked for a precursor of Mo, Ru or Hf, on a native oxide, or for any precursor on a layer.", "Four cases with cobalt's spin, three of them on its oxide, were repeated in VASP as r²SCAN+rVV10 single points. Of their 14 energies, 12 agree within 0.03 eV (by 1% of their mean size, on average). The other two are 0.4 and 1.1 eV higher in VASP (32% and 24%), which kept another spin in the first, and probably another electronic state in the second. Two repeats on the metal didn't finish.", "Outside the rates, energies are electronic ones, extrapolated to no smearing, with no zero-point, thermal or entropy terms and no spin–orbit coupling. They hold for this slab and coverage, and the slab's size wasn't varied for this case.", "The layer is one small, perfect patch, and its neighbours' rearranging adds noise to every energy. A molecule beside a gap, a step or an earlier loss may go much sooner. One that has made further bonds to the face or to its neighbours, which this layer leaves out, may go much later.", "These are calculated steps on ideal slabs, and no forecast of whether or where a film grows, even where the methods agree. A rule that we built on such steps called 22 of 50 published cases of selective deposition rightly (44%), where always saying “no selectivity” gets 25."], "doubts": ["Some of these results are doubtful; see the notes after them."], "binding": {"value": {"quantity": "adsorption energy, which is negative where it binds. With its sign turned it's the barrier to desorption, if none lies in the way of adsorption", "eV": {"r²SCAN+rVV10": -0.09, "optB88-vdW": -0.11, "rev-vdW-DF2": -0.08, "RPBE": 0.08}, "agreement": "The slab's 3 methods with dispersion agree on the sign, and span 0.03 eV, about a value near zero. RPBE, without dispersion, has the opposite sign to r²SCAN+rVV10."}, "held_by": "no bond or hydrogen bond, going by distances", "shortest_distances_Å": {"its H to the face's O": 2.68}, "states": {"the surface alone": {"bonded_neighbours_Å": {"H138": "C132 1.10", "O143": "C142 1.35, Co90 1.97, Co91 2.11"}, "bader_charges_e": {"H138": -0.01, "O143": -1.15}, "moments_muB": {"cell": 200.45, "H138": -0.01, "O143": 0.06}, "work_function_eV": 3.16, "cell's_moment_by_method_muB": {"r²SCAN+rVV10": 200.4, "rev-vdW-DF2": 184.0, "optB88-vdW": 183.0, "RPBE": 186.5}, "dipole_e_Å": 1.63}, "the free molecule": {"bonded_neighbours_Å": {"H169": "H170 0.74"}, "bader_charges_e": {"H169": 0.0}, "homo_lumo_gap_eV": {"r²SCAN+rVV10": 10.91}}, "the bound molecule": {"bonded_neighbours_Å": {"H138": "C132 1.09", "O143": "C142 1.35, Co90 1.97, Co91 2.11", "H169": "H170 0.74"}, "bader_charges_e": {"H138": 0.06, "O143": -1.16, "H169": 0.03, "sum over the atoms from the gas": 0.0}, "moments_muB": {"cell": 200.44, "H138": 0.0, "O143": 0.06, "H169": 0.0}, "work_function_eV": 3.17, "dipole_e_Å": 1.62}}, "vibrations": {"method": "r²SCAN+rVV10, harmonic, with imaginary wavenumbers written as negative", "moving_atoms": "H2", "zero_point_energy_less_the_reactants_eV": 0.06, "wavenumbers_per_cm": [4375, 298, 248, 209, 174, 125]}, "positions_Å": "Co90 -0.47 5.10 12.01; Co91 -0.12 7.50 12.15; C132 -2.81 5.88 14.87; H138 -1.73 5.83 14.97; C142 1.29 5.78 13.98; O143 0.00 6.04 13.67; H169 -0.28 7.49 15.90; H170 -0.24 7.56 16.65"}, "reactions": [{"sort": "the group's replacement by the co-reactant", "equation": "C₅H₇O₂* + H₂ → Hacac + H*", "outcome": "DFT joined no sound path from the reactants to the product. A further search near the proposed top found a saddle.", "values": [{"quantity": "barrier, from the bound molecule to the highest saddle", "eV": {"r²SCAN+rVV10": 1.25, "optB88-vdW": 1.23, "rev-vdW-DF2": 1.11, "RPBE": 1.29}, "agreement": "The slab's 3 methods with dispersion span 0.14 eV, or 11% of r²SCAN+rVV10's value."}, {"quantity": "energy of the highest saddle, from the reactants apart", "eV": {"r²SCAN+rVV10": 1.16, "optB88-vdW": 1.12, "rev-vdW-DF2": 1.03, "RPBE": 1.36}}, {"quantity": "reaction energy with the by-product in the gas, from the reactants apart", "eV": {"r²SCAN+rVV10": 0.65, "optB88-vdW": 0.58, "rev-vdW-DF2": 0.42, "RPBE": -1.79}}], "states": [{"state": "the saddle", "lengths_Å": {"H170–O161": 1.2, "H169–H170": 1.08, "H169–Co94": 1.69, "C156–Co102": 2.03, "O157–Co97": 1.97, "O157–Co98": 2.11, "C158–Co102": 2.26, "C158–Co103": 2.3, "C159–Co103": 2.03, "O161–Co98": 2.27, "O161–Co99": 2.05, "O161–Co103": 2.62}, "imaginary_wavenumber_per_cm": 1371, "bonded_neighbours_Å": {"Co94": "H169 1.69, 9 Co at 2.41 to 2.49", "Co97": "O157 1.97, 9 Co at 2.36 to 2.54", "Co98": "O157 2.11, 9 Co at 2.41 to 2.57", "Co99": "O161 2.05, 9 Co at 2.38 to 2.49", "Co102": "C156 2.03, C158 2.26, 9 Co at 2.37 to 2.57", "Co103": "C159 2.03, C158 2.30, 9 Co at 2.41 to 2.57", "C156": "O157 1.35, C158 1.44, C155 1.50, Co102 2.03", "O157": "C156 1.35, Co97 1.97, Co98 2.11", "C158": "H165 1.09, C156 1.44, C159 1.44, Co102 2.26, Co103 2.30", "O161": "H170 1.20, C159 1.40, Co99 2.05", "H169": "Co94 1.69", "H170": "O161 1.20"}, "bader_charges_e": {"Co94": 0.06, "Co97": 0.22, "Co98": 0.31, "Co99": 0.19, "Co102": 0.1, "Co103": 0.1, "C156": 0.52, "O157": -1.16, "C158": -0.17, "C159": 0.39, "O161": -1.15, "H169": -0.36, "H170": 0.44}, "moments_muB": {"cell": 200.21, "Co94": 1.69, "Co97": 1.83, "Co98": 1.93, "Co99": 1.84, "Co102": 1.49, "Co103": 1.5, "C156": -0.1, "O157": 0.06, "C158": -0.02, "C159": -0.1, "O161": 0.05, "H169": 0.01, "H170": 0.01}, "work_function_eV": 3.15, "dipole_e_Å": 1.64}, {"state": "the surface after the step", "is": "a minimum", "lengths_Å": {"H169–Co96": 1.74}, "bonded_neighbours_Å": {"Co90": "9 Co at 2.36 to 2.47", "Co91": "H169 1.74, 9 Co at 2.42 to 2.45", "Co95": "H169 1.73, 9 Co at 2.41 to 2.45", "Co96": "H169 1.74, 9 Co at 2.39 to 2.51", "Co106": "9 Co at 2.35 to 2.45", "H169": "Co95 1.73, Co91 1.74, Co96 1.74"}, "bader_charges_e": {"Co90": -0.01, "Co91": 0.06, "Co95": 0.06, "Co96": 0.07, "Co106": -0.01, "H169": -0.36}, "moments_muB": {"cell": 200.67, "Co90": 1.83, "Co91": 1.73, "Co95": 1.73, "Co96": 1.76, "Co106": 1.84, "H169": -0.01}, "work_function_eV": 3.36, "cell's_moment_by_method_muB": {"r²SCAN+rVV10": 200.7, "rev-vdW-DF2": 184.3, "optB88-vdW": 183.5, "RPBE": 186.8}, "dipole_e_Å": 1.46, "other_bonds_since_the_reactants": "Co91–H169 and Co95–H169 formed"}], "vibrations_at_its_top": {"method": "r²SCAN+rVV10, harmonic, with imaginary wavenumbers written as negative", "note": "The whole molecule that moves in these is another of the layer's. Of the one that reacts, only the atoms at or beside its changing bonds move.", "moving_atoms": "C5H9O3", "zero_point_energy_less_the_reactants_eV": 0.04}}], "rates": {"about": "Rates are by transition-state theory, from each named method's energies on r²SCAN+rVV10's structures, with a value for each temperature. The spread is the range of the methods' logarithms. rev-vdW-DF2 and optB88-vdW are close kin, so their agreement shows little. Gases are ideal, with their translation, rigid rotation, symmetry number and spin. Calculated vibrations are r²SCAN+rVV10's harmonic ones, of the whole molecule and of the surface's light atoms that it engages. A small imaginary one counts as real, and any under 50 cm⁻¹ is raised to that. Every site is taken to cover 0.2 nm², to match the calculated one, to ignore its neighbours and to trap each molecule that strikes it while it's empty. Desorption follows from that by detailed balance. “At once” marks a constant over kT/h, about 10¹³ s⁻¹, where this theory fails and no spread is given. A reaction's rate is how fast an unreacted site is converted for good, if that were its only reaction. A layer's group that leaves as a molecule counts as lost only once it's in the gas. The rate includes the wait for a molecule, so it can't exceed the collisions, and methods that all reach that limit may still differ on the barrier. Tunnelling, other conformers and a weakly bound molecule's free gliding are left out, so the spread isn't the whole error. These are single steps on an ideal face, and not rates of growth.", "celsius": [150, 250, 350, 450], "gas_pressure_Pa": 10, "log10_collisions_with_a_site_per_second": [5.3, 5.2, 5.2, 5.1], "the_whole_molecule": {"vibrations": "calculated", "entropy_of_adsorption_J_per_mol_K_at_250_C_and_1_bar": -80, "desorption": {"log10_rate_constant_per_second": {"r²SCAN+rVV10": ["at once", "at once", "at once", 13.2], "rev-vdW-DF2": ["at once", "at once", "at once", "at once"], "optB88-vdW": ["at once", 13.0, 13.0, 13.0]}}, "log10_share_of_sites_taken_if_it_did_not_react": {"r²SCAN+rVV10": [-8.0, -8.0, -8.0, -8.0], "rev-vdW-DF2": [-8.0, -8.1, -8.1, -8.1], "optB88-vdW": [-7.7, -7.8, -7.9, -7.9], "spread": [0.3, 0.3, 0.2, 0.2]}}, "reactions": [{"equation": "C₅H₇O₂* + H₂ → Hacac + H*", "vibrations": "calculated", "over_its_transition_state_from_the_bound_molecule": {"log10_prefactor_per_second_at_250_C": 10.9, "arrhenius_activation_energy_eV_at_250_C": {"r²SCAN+rVV10": 1.16, "rev-vdW-DF2": 1.03, "optB88-vdW": 1.14}, "log10_rate_constant_per_second": {"r²SCAN+rVV10": [-3.0, -0.3, 1.5, 2.8], "rev-vdW-DF2": [-1.3, 1.0, 2.6, 3.7], "optB88-vdW": [-2.7, -0.1, 1.7, 2.9], "spread": [1.7, 1.3, 1.1, 0.9]}}, "log10_chance_that_a_colliding_molecule_reacts_before_it_leaves": {"r²SCAN+rVV10": [-16.2, -13.5, -11.7, -10.4], "rev-vdW-DF2": [-14.6, -12.3, -10.6, -9.5], "optB88-vdW": [-15.7, -13.1, -11.4, -10.1], "spread": [1.6, 1.2, 1.1, 0.9]}, "log10_rate_per_site_per_second": {"r²SCAN+rVV10": [-10.9, -8.3, -6.5, -5.2], "rev-vdW-DF2": [-9.4, -7.0, -5.5, -4.3], "optB88-vdW": [-10.5, -7.9, -6.2, -5.0], "spread": [1.5, 1.3, 1.0, 0.9]}}]}, "notes_on_the_results": {"doubts": ["The layer is crowded, in that its weakest molecule gains 0.7 eV less than a lone one in r²SCAN+rVV10. Any one molecule's loss can relieve that, so a fast loss may only thin the layer."]}, "run_times": ["r²SCAN+rVV10 relaxation in our DFT code, with the learned potential PET-MAD choosing the steps, 8 runs (155 to 170 atoms): 1,153 to 3,054 s each on 32 vCPUs (AMD EPYC, Intel Xeon).", "r²SCAN+rVV10 single point in our DFT code, with a search for lower electronic states, 8 runs (155 to 170 atoms): 377 to 984 s each on 32 vCPUs (AMD EPYC, Intel Xeon).", "r²SCAN+rVV10 relaxation of a molecule in our DFT code, with the learned potential PET-MAD choosing the steps, 2 runs (2 to 15 atoms): 13 to 44 s each on 8 vCPUs (AMD EPYC).", "r²SCAN+rVV10 single point of a molecule in our DFT code, with a search for lower electronic states, 2 runs (2 to 15 atoms): 18 to 29 s each on 8 vCPUs (AMD EPYC).", "search for the step's paths with the learned potential PET-MAD and D3(BJ) (170 atoms): 11,061 s on 32 vCPUs (AMD EPYC).", "r²SCAN+rVV10 search for saddles and their ends in our DFT code, with the learned potential PET-MAD choosing the steps (170 atoms): 49,793 s on 32 vCPUs (AMD EPYC).", "search for the lowest product with the learned potential PET-MAD and D3(BJ) (170 atoms): 1,398 s on 32 vCPUs (Intel Xeon).", "r²SCAN+rVV10 search near a path's top in our DFT code, with the learned potential PET-MAD choosing the steps (170 atoms): 10,229 s on 32 vCPUs (Intel Xeon).", "rev-vdW-DF2 single point in our DFT code, with a search for lower electronic states, 4 runs (155 to 170 atoms): 244 to 624 s each on 32 vCPUs (AMD EPYC, Intel Xeon).", "optB88-vdW single point in our DFT code, with a search for lower electronic states, 4 runs (155 to 170 atoms): 212 to 438 s each on 32 vCPUs (AMD EPYC, Intel Xeon).", "RPBE single point in our DFT code, with a search for lower electronic states, 4 runs (155 to 170 atoms): 243 to 746 s each on 32 vCPUs (AMD EPYC, Intel Xeon).", "anneals by molecular dynamics, and relaxations with a learned potential, and not DFT (155 atoms): 64 s on one shared H100.", "rev-vdW-DF2 single point of a molecule in our DFT code, with a search for lower electronic states, 2 runs (2 to 15 atoms): 10 to 54 s each on 8 vCPUs (AMD EPYC, Intel Xeon).", "optB88-vdW single point of a molecule in our DFT code, with a search for lower electronic states, 2 runs (2 to 15 atoms): 10 to 53 s each on 8 vCPUs (AMD EPYC, Intel Xeon).", "RPBE single point of a molecule in our DFT code, with a search for lower electronic states, 2 runs (2 to 15 atoms): 6 to 33 s each on 8 vCPUs (AMD EPYC, Intel Xeon).", "r²SCAN+rVV10 force constants by finite differences in our DFT code, 7 runs (155 to 170 atoms): 945 to 7,113 s each on 32 vCPUs (AMD EPYC, Intel Xeon).", "r²SCAN+rVV10 force constants by finite differences in our DFT code, 2 runs (2 to 15 atoms): 25 to 507 s each on 8 vCPUs (AMD EPYC)."]}